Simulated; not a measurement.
{"formula": "Cs4KPu3O12", "space_group": "I4/m", "property": "orbital make-up of the electronic states", "method": {"name": "r²SCAN+U (U = 1 eV on Pu), with Löwdin's projections of the states", "program": "dft", "known_error": "We haven't tested it with a U on an f shell, and without a U another choice of orbitals often changes a share by 10 to 60% of itself, and typically moves a centre by 0.1 eV, or by 0.3 for an early metal's d and 0.7 for a metal's p."}, "notes": ["The DFT code projects the states on free atoms' orbitals, made orthogonal by Löwdin's method, and our own script averages over energy, so counts and shares are approximate.", "A shell's centre is the mean energy of the middle 80% of its filled states, over all its element's atoms, and its marks are the means around their 10% and 90% points. Its count includes its share of the bonds, so a formally empty shell has one too.", "What a shell has below the lowest energy that is counted, as in the 2s bands of N, O and F, is left out, so its count can be short.", "Energies are from the valence-band top, and states are counted down to −12 eV, or −17 for Cs 5p and K 3p. A shell may have gaps between its marks, so its centre is a mean and needn't be a level. Weight in a distant band can pull a mark far out, and the centre too.", "The U lowers the filled states of the shell that it acts on and raises the empty ones, so these figures depend on its size.", "In reality the 5f states of Pu are much changed by spin–orbit coupling and by correlation, which are left out, so their figures are only a rough guide.", "The shares of the highest filled and the lowest empty state are means over any states that are degenerate with them. Those within 0.3 eV can differ, since a flatter band nearby can outweigh that state.", "The rest of the states lies in shells that aren't named, such as most elements' outer s, or in no orbital, as between the atoms. Most metals' empty p shells aren't projected on, so their neighbours' counts and shares take in part of that weight.", "The empty d shell of Cs isn't projected on, so the other atoms' shares take in part of that weight.", "The d shell of Pu is wide enough to take in part of the neighbours' states, so its weight in the filled states can be too high.", "These states are calculated without spin–orbit coupling, which would split Cs 5p.", "The remaining notes are on the crystal's structure and ground state.", "With spin–orbit coupling a gap in r²SCAN+U is usually too narrow, so it needn't be nearer the real one than the gap without.", "r²SCAN+U can choose the wrong magnetic order, or give one to a crystal that really has none.", "With a U, an order of the f orbitals can distort a crystal far more than it really does."], "caution": "The crystal's structure or ground state is in some doubt; see the notes after the results.", "values": {"filled_shells": {"Cs 5p": {"electrons_per_atom": 5.9, "centre_eV": -6.65, "lower_mark_eV": -7.0, "upper_mark_eV": -4.8}, "K 3p": {"electrons_per_atom": 6.0, "centre_eV": -12.46, "lower_mark_eV": -13.3, "upper_mark_eV": -12.2}, "Pu 6d": {"electrons_per_atom": 1.6, "centre_eV": -3.59, "lower_mark_eV": -6.8, "upper_mark_eV": -1.5}, "Pu 5f": {"electrons_per_atom": 4.8, "centre_eV": -2.1, "lower_mark_eV": -3.3, "upper_mark_eV": -0.7}, "O 2p": {"electrons_per_atom": 4.6, "centre_eV": -2.35, "lower_mark_eV": -4.1, "upper_mark_eV": -0.5}}, "shares_within_0.3_eV_of_the_valence_band_top_percent": {"O 2p": 69, "Pu 5f": 26, "Pu 6d": 1, "the rest": 4}, "shares_within_0.3_eV_of_the_conduction_band_bottom_percent": {"Pu 5f": 81, "O 2p": 15, "Pu 6d": 1, "the rest": 3}, "shares_of_the_highest_filled_state_percent": {"O 2p": 64, "Pu 5f": 31, "Pu 6d": 2, "the rest": 3}, "shares_of_the_lowest_empty_state_percent": {"Pu 5f": 81, "O 2p": 15, "the rest": 4}, "other_spins_edge_below_the_valence_band_top_eV": 0.23, "other_spins_edge_above_the_conduction_band_bottom_eV": 0.42, "top_and_bottom_have_opposite_spins": false}, "structure": {"cell": {"a": 8.933, "c": 8.901}, "sites": [["Cs", "8f", 0.25, 0.25, 0.25], ["K", "2a", 0, 0, 0], ["Pu", "2b", 0, 0, 0.5], ["Pu", "4c", 0, 0.5, 0], ["O", "4d", 0, 0.5, 0.25], ["O", "4e", 0, 0, 0.2931], ["O", "8h", 0.0024, 0.2966, 0], ["O", "8h", 0.2608, 0.5, 0]], "relaxed_in": "r²SCAN+U (U = 1 eV on Pu)", "starting_structure": "a calculated one from the Alexandria database"}, "ground_state": {"method": "r²SCAN+U", "program": "dft", "energy_above_hull_meV_per_atom": 2, "magnetic_order": "ferromagnetic"}, "notes_on_the_results": {"notes": ["The highest energy at which Cs 5p holds most of the states is −6.22 eV, and the next band begins 1.65 eV above that. The highest energy at which K 3p holds most of the states is −12.17 eV, and the next band begins 4.85 eV above that.", "The remaining notes are on the crystal's structure and ground state.", "The crystal's structure is within 0.1 Å of space group I4/mmm.", "The crystal's relaxation began in space group Im-3m with 20 atoms in the primitive cell, and didn't keep that symmetry.", "The ground state's moments on plutonium are the spins alone, without the orbital moments that spin–orbit coupling brings. The real moments on plutonium, and their order, may be quite different, or they may vanish.", "The electrons with a U may settle in several states, and this is the lowest that a search found in this cell."]}, "run_times": {"this_property": ["r²SCAN+U single point with density of states (20 atoms, 4×4×4 k-mesh, 9×9×9 k-mesh for the density of states, spin-polarised): 1.7 min on 16 vCPUs (Intel Xeon)."]}}